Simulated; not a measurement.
{"formula": "Sr2CaTi3O9", "space_group": "P4/mmm", "property": "dielectric response", "method": {"name": "r²SCAN perturbation theory, at 0 K", "program": "dft", "known_error": "In our tests against measurements, in r²SCAN, electronic permittivities over 5, in transition metals' compounds, were typically 16% too high (12 crystals)."}, "notes": ["The indices and the reflectance, at normal incidence, hold well below the gap and above the vibrations, and the polarisability is by Clausius and Mossotti's relation. A single permittivity is a mean over directions, and the single index and the reflectance follow from the mean electronic permittivity. The principal indices are listed lowest first, and the birefringence is their spread.", "Tensors have x along a and y in the plane of a and b, and a Born tensor is that of the atom at its site's listed position, with a row for each direction of the field. An element's sites are numbered in the structure's order.", "The listed frequencies are harmonic, at Γ and transverse, with each degenerate set given once, and a negative one is imaginary. Stability away from Γ wasn't calculated.", "The remaining notes are on the crystal's structure and ground state.", "The gap in r²SCAN is typically 20 to 30% too narrow, by our tests."], "caution": "Some of these results are doubtful; see the notes after them.", "structure": {"cell": {"a": 3.889, "c": 11.664}, "sites": [["Sr", "2g", 0, 0, 0.3318], ["Ca", "1a", 0, 0, 0], ["Ti", "1d", 0.5, 0.5, 0.5], ["Ti", "2h", 0.5, 0.5, 0.1638], ["O", "1c", 0.5, 0.5, 0], ["O", "2e", 0, 0.5, 0.5], ["O", "2h", 0.5, 0.5, 0.3321], ["O", "4i", 0, 0.5, 0.1622]], "relaxed_in": "r²SCAN", "starting_structure": "a calculated one from the Materials Project"}, "values": {"static_permittivity": null, "electronic_permittivity": 5.62, "ionic_permittivity": null, "refractive_index": 2.37, "principal_refractive_indices": [2.369, 2.369, 2.371], "birefringence": 0.002, "reflectance_below_the_gap": 0.165, "electronic_polarisability_Å3_per_formula_unit": 25.5, "static_permittivity_tensor": null, "electronic_permittivity_tensor": [[5.61, 0, 0], [0, 5.61, 0], [0, 0, 5.62]], "born_charges_e": [{"site": "Sr", "mean": 2.53, "tensor": [[2.52, 0, 0], [0, 2.52, 0], [0, 0, 2.54]]}, {"site": "Ca", "mean": 2.51, "tensor": [[2.53, 0, 0], [0, 2.53, 0], [0, 0, 2.48]]}, {"site": "Ti1", "mean": 7.14, "tensor": [[7.17, 0, 0], [0, 7.17, 0], [0, 0, 7.08]]}, {"site": "Ti2", "mean": 7.1, "tensor": [[7.08, 0, 0], [0, 7.08, 0], [0, 0, 7.15]]}, {"site": "O1", "mean": -3.23, "tensor": [[-1.94, 0, 0], [0, -1.94, 0], [0, 0, -5.81]]}, {"site": "O2", "mean": -3.23, "tensor": [[-5.71, 0, 0], [0, -1.98, 0], [0, 0, -2.0]]}, {"site": "O3", "mean": -3.21, "tensor": [[-2.0, 0, 0], [0, -2.0, 0], [0, 0, -5.62]]}, {"site": "O4", "mean": -3.2, "tensor": [[-5.65, 0, 0], [0, -1.98, 0], [0, 0, -1.97]]}], "infrared_active_frequencies_cm-1": [-115, -90, 66, 138, 145, 159, 167, 182, 220, 251, 287, 518, 528, 547, 553, 821], "permittivity_that_each_adds": null, "other_optical_frequencies_cm-1": [76, 129, 143, 153, 225, 254, 256, 271, 303, 524, 532, 758], "highest_polar_longitudinal_frequency_cm-1": 849}, "ground_state": {"method": "r²SCAN", "program": "dft", "energy_above_hull_meV_per_atom": 23, "magnetic_order": "none"}, "notes_on_the_results": {"notes": ["The static permittivity is too unsure to count as a result. A vibration at Γ is imaginary, at 115i cm⁻¹, so in r²SCAN the crystal would distort, unless zero-point motion or heat holds it. The ions' response holds only at a minimum. Moving the atoms along the vibration at 115i cm⁻¹ would lower the space group to Amm2 or Pmm2, or further, depending on how its components are combined. From the electrons and the real vibrations alone, the static permittivity would be 146 in the plane of a and b and 14.9 along c, with a mean of 102. That leaves out a polar vibration that came out imaginary or at zero, so a real crystal's value may be far higher for a field along that vibration's dipole.", "The lowest optical vibration's kinetic energy is 54% O, 32% Ca and 14% Ti, and the highest one's 91% O.", "By site, the lowest vibration's kinetic energy is 32% Ca, 28% O4, 16% O1 and 13% Ti2.", "The structure's symmetry forbids piezoelectricity.", "The remaining notes are on the crystal's structure and ground state.", "Another structure of this formula, one from the Materials Project in space group Pm, lies 11 meV per atom below the crystal."]}, "run_times": {"this_property": ["r²SCAN DFPT Γ-point phonons, permittivity and Born charges with their ground state (15 atoms, 100 k-points, further k-points of its own for the field's response): 18 s on 16 vCPUs (AMD EPYC)."]}}